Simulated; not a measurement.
{"formula": "RbHg2F5", "space_group": "Cmcm", "property": "refractive index and optical absorption", "method": {"name": "r²SCAN by independent particles, moved to HSE06's gap, without excitons, local fields, phonons or spin–orbit coupling", "program": "dft", "known_error": "In our tests on 54 crystals with direct gaps over 1.2 eV, it missed the refractive index measured below the gap by 3% on average, while Abbe numbers were about a quarter too high, and absorption near the edge was often only half the measured."}, "notes": ["If p, d or f levels of Hg form a band edge, spin–orbit coupling mixes them, which can brighten a weak or forbidden transition, though not one that parity forbids, and can shrink the spread between polarisations.", "The onsets share the error of HSE06's gap. In our tests on 150 semiconductors to which it gave 1 to 4 eV, HSE06 missed the measured gap by 0.3 eV on average, and was up to about 1 eV too narrow in ionic ones.", "The remaining notes are on the crystal's structure and ground state.", "The gap of a halide in r²SCAN is typically 25 to 35% too narrow, by our tests.", "With spin–orbit coupling a gap in r²SCAN is usually too narrow, so it needn't be nearer the real one than the gap without."], "caution": "Some of these results are doubtful; see the notes after them.", "structure": {"cell": {"a": 4.558, "b": 12.034, "c": 11.187}, "sites": [["Rb", "4c", 0, 0.0819, 0.25], ["Hg", "8f", 0, 0.3598, 0.055], ["F", "4c", 0, 0.3123, 0.25], ["F", "8f", 0, 0.1748, 0.5007], ["F", "8f", 0, 0.4599, 0.6164]], "relaxed_in": "r²SCAN", "starting_structure": "a calculated one from the Alexandria database"}, "values": {"refractive_index_at_long_wavelengths": 1.6, "electronic_permittivity": 2.56, "refractive_index_at_589_nm": 1.63, "refractive_index_at_589_nm_by_polarisation": {"along a": 1.6, "along b": 1.63, "along c": 1.65}, "birefringence_at_long_wavelengths": 0.047, "birefringence_at_589_nm": 0.056, "abbe_number": 28, "onset_of_direct_absorption_at_1_per_μm_eV": 3.68, "onset_above_band_gap_eV": 0.61, "onset_of_direct_absorption_at_10_per_μm_eV": 4.81, "direct_absorption_at_589_nm_per_μm": 0, "efficiency_of_an_ideal_solar_cell_0.5_μm_thick_by_direct_absorption_percent": 0.8}, "ground_state": {"method": "r²SCAN", "program": "dft", "energy_above_hull_meV_per_atom": 37, "magnetic_order": "none"}, "notes_on_the_results": {"notes": ["Every transition is moved up by 1.26 eV, which makes the least direct gap 3.20 eV, as in HSE06. The band gap in HSE06 is 3.07 eV, and without phonons nothing is absorbed between the two.", "The transition across r²SCAN's least direct gap, at Γ, is forbidden or nearly so: its Kane energy 2|p|²/m is under 0.01 eV. The first transition at that point whose mean Kane energy is 1 eV or more lies 1.49 eV higher.", "Direct absorption that is under 1 per μm, but can still matter in a thick piece, begins at the least direct gap of 3.20 eV.", "Some polarisation reaches 1 per μm at 3.51 eV, and at 4.37 eV all of them do, a spread of 0.86 eV. By axis, it is first reached at 4.37 eV along a, 4.19 eV along b and 3.51 eV along c.", "Up to 10 eV, the mean ε₂, smoothed by 0.1 eV, has peaks of 1.7 at 7.2 eV and 1.1 at 9.2 eV.", "Sunlight (AM1.5G) offers 1.5 mA/cm² above the band gap of 3.07 eV, of which a film 500 nm thick on a mirror, with no reflection at its front, absorbs 0.3 by direct transitions. With only the radiative loss of a perfect absorber with that gap, a film's efficiency would be 0.8%.", "Spin–orbit coupling, which is left out, narrows the least direct gap by 0.10 eV, and may move the onsets by as much."]}, "run_times": {"this_property": ["HSE06 single point with band energies (16 atoms, 30 k-points, bands at 5 k-points): 11 s on 16 vCPUs (AMD EPYC).", "r²SCAN single point with independent-particle optics (16 atoms, 72 k-points, 36-point k-mesh for the optics, 144 bands, k·p interpolation between the k-points): 2.0 min on 4 vCPUs (Intel Xeon).", "r²SCAN single point with independent-particle optics (16 atoms, 72 k-points, 1 k-point for the optics, 26 empty bands): 35 s on 4 vCPUs (Intel Xeon).", "Together these used 13 vCPU-minutes."]}}